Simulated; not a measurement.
{"formula": "K2InTiI6", "space_group": "P1", "property": "magnetic ordering temperature, exchange couplings and magnons", "method": {"name": "r²SCAN+U+rVV10 (U = 1.4 eV on Ti) fit to collinear orders' energies, with a classical Monte Carlo", "program": "The DFT code and UppASD 6.0.2", "known_error": "On oxides and fluorides with a U it was mostly too low, and came within a quarter of the measured ordering temperature for 7 of 9 in our first test but only 1 of 11 in a second, where it gave 0.1 to 2 times the measured one, and it was far too high for a ferromagnetic iodide."}, "notes": ["The couplings are from the energies of collinear orders, with the relaxed crystal held. 15 runs were made, in cells of up to 40 atoms. The k-meshes have 6 to 12 points.", "The Curie–Weiss temperature is much rougher than an ordering temperature, and can have the wrong sign where couplings compete.", "With the same couplings, quantum spins S would have mean-field and Curie–Weiss temperatures (S + 1)/S times as large as these classical ones.", "With a U the couplings and magnons may still be too strong. Classical spins order too low, which can hide that in the temperature.", "The values leave out spin–orbit coupling.", "The remaining notes are on the crystal's structure and ground state.", "In our tests on five chlorides and bromides, the gap in r²SCAN with a U was up to 1.5 eV too narrow.", "r²SCAN+U+rVV10 can choose the wrong magnetic order, or give one to a crystal that really has none.", "A U can give moments to a compound with one d electron that really has none, as it does the metal SrVO₃, and VO₂, whose ions really pair.", "With a U, an order of the d orbitals can distort a crystal far more than it really does."], "caution": "Some of these results are doubtful; see the notes after them.", "values": {"neel_temperature_K": null}, "structure": {"cell": {"a": 8.339, "b": 8.366, "c": 8.367, "alpha": 60.39, "beta": 60.76, "gamma": 60.6}, "sites": [["K", "1a", 0, 0, 0], ["K", "1a", 0.4843, 0.4841, 0.4825], ["In", "1a", 0.2084, 0.2111, 0.2091], ["Ti", "1a", 0.7022, 0.7049, 0.7035], ["I", "1a", 0.0283, 0.4855, 0.8356], ["I", "1a", 0.3697, 0.9115, 0.5801], ["I", "1a", 0.4791, 0.8377, 0.0293], ["I", "1a", 0.5779, 0.372, 0.9152], ["I", "1a", 0.835, 0.0294, 0.4813], ["I", "1a", 0.915, 0.5783, 0.3715]], "relaxed_in": "r²SCAN+U+rVV10 (U = 1.4 eV on Ti)", "starting_structure": "a calculated one from the Alexandria database"}, "ground_state": {"method": "r²SCAN+U+rVV10", "program": "dft", "energy_above_hull_meV_per_atom": 70, "magnetic_order": "antiferromagnetic"}, "notes_on_the_results": {"notes": ["The fit is too poor for any of the figures below to be given as a value. Such a misfit comes from couplings of more than two spins, from orbitals that are filled differently in different orders, or from longer couplings than could be fitted.", "They are fitted to E = −Σ J e·e over pairs of unit vectors, so a positive J favours parallel spins. There are 6 couplings, out to 8.4 Å, which take in those of longer bonds. Of the couplings, 4 are too small to tell from none, and taken as none. The fit misses the energies by 0.30 meV per spin, where those energies span 1.2 meV per spin. The spins are Ti 1.0 μB, by the orders' net moments.", "The chief couplings in meV, each with the first atom's number of such neighbours and how their spins lie: Ti–Ti −0.23 (4 at 8.42 Å, opposed).", "All of one atom's couplings add up to: Ti +0.90 meV. In such a sum each counts as positive where it favours this order. In the model, parallel spins lie 0.90 meV per spin above this order, with the structure held.", "In the model this order is stable against every small turn, so no spiral, canting or other order lies lower.", "In a classical Monte Carlo (UppASD) it orders at 1.4 K, against 3.5 K in mean field. In one direction its order has next to no stiffness, since its layers or chains are hardly coupled or since couplings cancel, and a lone layer or chain of such spins never quite orders. So the Monte Carlo's figure is only an estimate: the temperature at which the order spreads across the finite sample that was simulated, or across one of its layers. Whether and where the real crystal orders would depend on its anisotropy and on quantum fluctuations, which are left out. The Curie–Weiss temperature is −3.5 K for these classical spins.", "Magnons, by UppASD's linear spin-wave theory without anisotropy: their band is 1.8 meV wide, and long waves travel at 2.0 km/s in the fastest direction. The long waves' speed in the slowest direction couldn't be settled. But the long waves depend too much on distant couplings for that to be given as a value.", "The remaining notes are on the crystal's structure and ground state.", "The crystal's structure is within 0.1 Å of space group R3.", "The crystal's relaxation began in space group R3 with 10 atoms in the primitive cell, and didn't keep that symmetry.", "The spins lie 8.3 Å or more apart and hardly couple, so they would be paramagnetic at all but the lowest temperatures."]}, "run_times": {"this_property": ["r²SCAN+U+rVV10 single point, 15 runs (spin-polarised): from 43 s (40 atoms, 6 k-points) to 2.0 min (40 atoms, 8 k-points) on 16 vCPUs (Intel Xeon), summing to 16 min.", "UppASD, classical Heisenberg Monte Carlo temperature scan with the model's ground state and spin waves (2 spins and 4 couplings per cell, supercells of some thousands of spins): 37 s on 16 vCPUs (AMD EPYC).", "Together these used 4.5 vCPU-hours."]}}